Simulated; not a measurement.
{"formula": "PHF2", "space_group": "P2_12_12_1", "property": "relaxed structure and formation energy", "method": {"name": "r²SCAN+rVV10", "program": "dft", "known_error": "On molecular and organic crystals with hydrogen in our tests, none with a Hubbard U, it put 14 formation energies 0.1 eV per atom below their measured enthalpies, and made volumes 5% too small, on average. Its competing phases and elements may have used any of our builds. Put on one zero, their energies agreed within 0.13 meV per atom in nine of ten, but about one magnetic run in fifty ended in another state."}, "notes": ["The hull is built from a list of measured and predicted phases of these elements, in the same method. Most of those were relaxed by a learned potential and then loosely by DFT, which in a few left the potential's cell as it was.", "The formation energy leaves out zero-point energy, which matters with so much hydrogen.", "The cohesive energy is relative to free atoms, and not to free molecules.", "A label such as F1 counts that element's sites, in the structure's order.", "The formation energy is relative to black P (measured enthalpies usually start from red P or else from white P, which lies higher), H₂ molecules and F₂ molecules.", "Our list of phases has no other structure of this formula, so none was compared.", "In a crystal of molecules, the gap in r²SCAN+rVV10 was typically 35 to 45% narrower than by G₀W₀ in our tests."], "structure": {"cell": {"a": 4.283, "b": 6.121, "c": 7.535}, "sites": [["P", "4a", 0.2134, 0.1007, 0.0725], ["H", "4a", 0.0052, 0.9485, -0.0053], ["F", "4a", 0.0438, 0.0767, 0.6484], ["F", "4a", 0.0328, 0.1343, 0.256]], "relaxed_in": "r²SCAN+rVV10", "before_relaxation": {"source": "a calculated one from the Materials Project", "space_group": "P2_12_12_1", "cell": {"a": 4.682, "b": 6.537, "c": 8.128}, "sites": [["P", "4a", 0.2266, 0.0892, 0.0832], ["H", "4a", 0.0259, 0.9486, 0.0129], ["F", "4a", 0.0538, 0.0838, 0.65], ["F", "4a", 0.0544, 0.1238, 0.2537]]}}, "values": {"formation_energy_eV_per_atom": -1.577, "energy_above_hull_meV_per_atom": 186, "cohesive_energy_eV_per_atom": 3.49, "band_gap_eV": 3.37, "gap_is_direct": false, "least_direct_gap_eV": 3.41, "density_g_per_cm3": 2.35, "volume_Å3_per_atom": 12.35, "magnetic_order": "none", "dimensions_of_bonding": 0, "is_polar": false, "nearest_neighbours_Å": {"P–H": 1.42, "P–F": 1.6}, "neighbours": {"P": "1 H at 1.42 Å and 2 F at 1.60 and 1.61 Å (F–P–F 95°)", "H": "1 P at 1.42 Å", "F1": "1 P at 1.61 Å", "F2": "1 P at 1.60 Å"}, "lowest_mixture_of_other_formulas": [{"formula": "(PH4)(PF6)", "space_group": "P4/n", "share_of_atoms": 0.75, "formation_energy_eV_per_atom": -1.785, "structure_is_by_analogy": true}, {"formula": "PF5", "space_group": "P6_3/mmc", "share_of_atoms": 0.15, "formation_energy_eV_per_atom": -2.827, "structure_is_from": "the Materials Project"}, {"formula": "P", "share_of_atoms": 0.1}], "energy_above_that_mixture_meV_per_atom": 186}, "notes_on_the_results": {"notes": ["DFT reaches this structure both by itself and after a learned potential has taken the relaxation's first steps. No distortion of lower symmetry was looked for, except any that an order of spins or orbitals brings, so the crystal may be unstable against one.", "The strongest bonds, judged by their lengths, form separate PHF₂ groups, and the shortest contact between those is H–F at 2.53 Å. Between atoms other than H it is F–F at 2.83 Å.", "No moments survive from a start with parallel spins.", "The band gap is indirect, from a point near k = (0, 0.3, 0) to the zone-boundary point k = (0, 0.5, 0.5). The least direct gap lies at a point near k = (0, 0.35, 0). Here k is in the reciprocal axes of the conventional cell."]}, "run_times": {"relaxation_and_ground_state": ["r²SCAN+rVV10 single point, 2 runs (16 atoms, 54 k-points, spin-polarised): 31 to 34 s each on 4 vCPUs (Intel Xeon).", "r²SCAN+rVV10 relaxation, 3 runs (16 atoms): from 5 s (54 k-points, 2 steps) to 10 s (200 k-points, 2 steps) on 16 vCPUs, summing to 25 s.", "r²SCAN+rVV10 relaxation, 2 runs (16 atoms, 7 steps): 29 s (36 k-points) and 33 s (24 k-points) on 4 vCPUs (Intel Xeon).", "r²SCAN+rVV10 single point with band energies (16 atoms, 54 k-points, bands at 87 k-points): 6 s on 16 vCPUs (AMD EPYC).", "r²SCAN+rVV10 single point with band energies, 2 runs (16 atoms, 54 k-points): 10 s (bands at 7 k-points) and 24 s (bands at 28 k-points) on 4 vCPUs (Intel Xeon).", "Together these used 19 vCPU-minutes."]}}